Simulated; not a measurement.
{"formula": "MnCu6Ga", "space_group": "P-6m2", "property": "magnetic ground state among collinear orders", "method": {"name": "r²SCAN", "program": "dft", "known_error": "On metals of V to Ni other than oxides and halides in our tests, it told rightly whether a magnet has a net moment or is an antiferromagnet in 82 of 96, made strong magnets' net moments 14% too large on average, and gave moments to 13 of 22 that have no magnetic order. Its competing phases and elements may have used any of our builds. Put on one zero, their energies agreed within 0.13 meV per atom in nine of ten, but about one magnetic run in fifty ended in another state."}, "notes": ["The moments are spins alone, and a site's is that within a sphere whose radius is about 0.4 of its atom's shortest bond.", "A label such as Cu1 counts that element's sites, in the structure's order.", "Plain r²SCAN's moments in the antiferromagnetic metals that we tested were about right where the measured ones are large, but 1 to 2 μB too high where those are about 2 μB or less. Plain r²SCAN also gives moments, small or large, to many metals that have no magnetic order."], "caution": "Some of these results are doubtful; see the notes after them.", "structure": {"cell": {"a": 5.166, "c": 4.234}, "sites": [["Mn", "1a", 0, 0, 0], ["Cu", "3j", 0.5019, 0.4981, 0], ["Cu", "3k", 0.8311, 0.1689, 0.5], ["Ga", "1d", "1/3", "2/3", 0.5]], "relaxed_in": "r²SCAN", "starting_structure": "a calculated one from the Alexandria database"}, "values": {"magnetic_order": "antiferromagnetic", "kind_of_order_is_decided_in_this_method": true, "net_moment_μB_per_formula_unit": 0.0, "site_moments_μB": {"Mn": [3.94, -3.94], "Cu1": [0.06, -0.06, 0.0]}, "list_of_orders": [{"order": "the ground state's order (spins opposed in all of the Mn–Mn pairs at 4.23 Å and 2/3 at 5.17 Å)", "energy_meV_per_magnetic_atom": -35}, {"order": "spins opposed in none of the Mn–Mn pairs at 4.23 Å and 2/3 at 5.17 Å", "energy_meV_per_magnetic_atom": -33}, {"order": "parallel spins", "energy_meV_per_magnetic_atom": 0}, {"order": "spins opposed in all of the Mn–Mn pairs at 4.23 Å and none at 5.17 Å", "energy_meV_per_magnetic_atom": 51}]}, "ground_state": {"method": "r²SCAN", "program": "dft", "energy_above_hull_meV_per_atom": 48}, "notes_on_the_results": {"notes": ["By their coarse meshes of k-points, the list's energies can be several meV off.", "Spins are opposed in all of the Mn–Mn pairs at 4.23 Å and in 2/3 at 5.17 Å. The spins form alternating (101) layers, 3.1 Å apart.", "This is the lowest state found from four collinear starts. The list's distances and energies, per Mn, are from rougher runs with fewer k-points, on the structure relaxed from parallel spins. With the two compared states relaxed and with the full k-points, this state lies 21 meV per Mn below parallel spins.", "By our own fit to the orders' energies, the couplings compete. So a non-collinear order, which this search leaves out, is likely to be lower.", "In its magnetic order, a distortion strains the crystal by up to 0.4% and shifts atoms by up to 0.01 Å, which is averaged out in the structure that is given."]}}